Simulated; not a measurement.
{"formula": "Ti2NiIr2CuGa2", "space_group": "P-4m2", "property": "orbital make-up of the electronic states", "method": {"name": "r²SCAN, with Löwdin's projections of the states", "program": "our DFT code", "known_error": "In our tests on 61 crystals, our DFT code and VASP agreed within 0.05 eV on a centre and 1 point on a share nine times in ten, but another choice of orbitals often changes a share by 10 to 60% of itself, and typically moves a centre by 0.1 eV, or by 0.3 for an early metal's d and 0.7 for a metal's p."}, "notes": ["Our DFT code projects the states on free atoms' orbitals, made orthogonal by Löwdin's method, and our own script averages over energy, so counts and shares are approximate.", "A shell's centre is the mean energy of the middle 80% of its filled states, over all its element's atoms, and its marks are the means around their 10% and 90% points. Its count includes its share of the bonds, so a formally empty shell has one too.", "Energies are from the Fermi level, and states are counted down to −12 eV, or −17 for Ti 3d, Ga 4s and Ga 4p. A shell may have gaps between its marks, so its centre is a mean and needn't be a level. Weight in a distant band can pull a mark far out, and the centre too.", "Densities of states are of both spins, and are converged to about 5%, except beside narrow peaks and in dips. Those at the Fermi level are averaged over about 0.1 eV, so beside a steep edge they take in its tail.", "The rest of the states lies in shells that aren't named, such as most elements' outer s, or in no orbital, as between the atoms. Most metals' empty p shells aren't projected on, so their neighbours' counts and shares take in part of that weight.", "These states are calculated without spin–orbit coupling, which would split Ir 5d."], "caution": "The crystal's structure or ground state is in some doubt; see the notes after the results.", "values": {"filled_shells": {"Ti 3d": {"electrons_per_atom": 2.9, "centre_eV": -2.64, "lower_mark_eV": -5.6, "upper_mark_eV": -0.4}, "Ni 3d": {"electrons_per_atom": 8.8, "centre_eV": -2.58, "lower_mark_eV": -4.1, "upper_mark_eV": -1.2}, "Ir 5d": {"electrons_per_atom": 8.0, "centre_eV": -3.42, "lower_mark_eV": -5.3, "upper_mark_eV": -1.6}, "Cu 3d": {"electrons_per_atom": 9.7, "centre_eV": -3.52, "lower_mark_eV": -4.6, "upper_mark_eV": -2.3}, "Ga 4s": {"electrons_per_atom": 1.2, "centre_eV": -7.88, "lower_mark_eV": -9.6, "upper_mark_eV": -2.9}, "Ga 4p": {"electrons_per_atom": 2.7, "centre_eV": -4.08, "lower_mark_eV": -6.6, "upper_mark_eV": -0.8}}, "states_at_the_fermi_level_per_eV_per_atom": 0.43, "mean_states_per_eV_per_atom_in_ranges_from_the_fermi_level": {"−1.5 to 0 eV": 0.46, "−0.3 to 0 eV": 0.48, "0 to 0.3 eV": 0.43, "0 to 1.5 eV": 0.55}, "shares_at_the_fermi_level_percent": {"Ti 3d": 46, "Ir 5d": 16, "Ga 4p": 15, "Cu 3d": 8, "Ni 3d": 7, "Ga 4s": 1, "the rest": 7}, "states_at_the_fermi_level_per_eV_per_atom_of_its_element": {"Ti 3d": 0.8, "Ni 3d": 0.25, "Ir 5d": 0.27, "Cu 3d": 0.27, "Ga 4s": 0.023, "Ga 4p": 0.25}}, "structure": {"cell": {"a": 4.261, "c": 6.07}, "sites": [["Ti", "2g", 0, 0.5, 0.2475], ["Ni", "1a", 0, 0, 0], ["Ir", "1b", 0.5, 0.5, 0], ["Ir", "1d", 0, 0, 0.5], ["Cu", "1c", 0.5, 0.5, 0.5], ["Ga", "2g", 0, 0.5, 0.7504]], "relaxed_in": "r²SCAN", "starting_structure": "a calculated one from the Open Quantum Materials Database"}, "ground_state": {"method": "r²SCAN", "program": "our DFT code", "energy_above_hull_meV_per_atom": 58, "magnetic_order": "antiferromagnetic"}, "notes_on_the_results": {"notes": ["Within 1.5 eV of the Fermi level the density of states, per eV and atom and averaged over about 0.1 eV, is highest (1.18) at the upper end of that range. Within 1.5 eV of the Fermi level it is lowest (0.022) at +0.80 eV.", "The remaining notes are on the crystal's structure and ground state.", "Only some starts reach its moments, and DFT often gives such a metal moments that the real one lacks, so this one's may not be real."]}, "run_times": {"this_property": ["Our DFT code, r²SCAN single point with density of states (16 atoms, 200 k-points, 1,600-point k-mesh for the density of states, spin-polarised): 2.4 min on 16 vCPUs (AMD EPYC)."]}}